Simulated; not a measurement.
{"formula": "RbTlZnI4", "space_group": "P2_1/m", "property": "electric field gradients and quadrupole couplings", "method": {"name": "r²SCAN+rVV10", "program": "dft", "known_error": "In our tests on 74 crystals, 83 quadrupole couplings of various elements lay typically 10% from the measured ones, and within 25% four times in five, though small ones can be far off."}, "notes": ["The gradients are for atoms at rest. Vzz is the tensor's principal value of largest size. A coupling is the size of eQVzz/h, for the isotope's tabulated quadrupole moment Q (Stone, IAEA, INDC(NDS)-0833, 2021). A site's number counts its element's sites in the structure's order.", "Spin–orbit coupling is left out, which can move the gradients at and beside Tl and I. In our tests it moved some heavy elements' by next to nothing, and Bi's in Bi₂Se₃ by over half.", "We haven't compared a gradient at Tl with measurement, so the known error doesn't cover it.", "The remaining notes are on the crystal's structure and ground state.", "Without spin–orbit coupling, the gap in r²SCAN+rVV10 of a halide of Tl or Pb is typically about 10% too narrow.", "With spin–orbit coupling a gap in r²SCAN+rVV10 is usually too narrow, so it needn't be nearer the real one than the gap without."], "structure": {"cell": {"a": 7.582, "b": 7.952, "c": 9.891, "beta": 109.3}, "sites": [["Rb", "2e", 0.1985, 0.25, 0.0404], ["Tl", "2e", 0.2736, 0.25, 0.5795], ["Zn", "2e", 0.7895, 0.25, 0.2173], ["I", "2e", 0.574, 0.25, 0.3724], ["I", "2e", 0.6262, 0.25, 0.9386], ["I", "4f", -0.0194, 0.0055, 0.7134]], "relaxed_in": "r²SCAN+rVV10", "starting_structure": "a calculated one from the Alexandria database"}, "values": {"sites": {"Rb": {"Vzz_1e21_V_per_m2": -2.43, "asymmetry": 0.4, "isotope": "87Rb", "quadrupole_coupling_size_MHz": 7.85, "highest_NQR_line_MHz": 4.03}, "Tl": {"Vzz_1e21_V_per_m2": -3.84, "asymmetry": 0.08}, "Zn": {"Vzz_1e21_V_per_m2": -0.83, "asymmetry": 0.48, "isotope": "67Zn", "quadrupole_coupling_size_MHz": 2.45, "highest_NQR_line_MHz": 0.706}, "I1": {"Vzz_1e21_V_per_m2": 38.6, "asymmetry": 0.2, "Vzz_axis": "towards a neighbouring Zn", "isotope": "127I", "quadrupole_coupling_size_MHz": 642, "highest_NQR_line_MHz": 191}, "I2": {"Vzz_1e21_V_per_m2": 35.1, "asymmetry": 0.1, "Vzz_axis": "towards a neighbouring Zn", "isotope": "127I", "quadrupole_coupling_size_MHz": 584, "highest_NQR_line_MHz": 175}, "I3": {"Vzz_1e21_V_per_m2": 23.1, "asymmetry": 0.13, "Vzz_axis": "towards a neighbouring Zn", "isotope": "127I", "quadrupole_coupling_size_MHz": 384, "highest_NQR_line_MHz": 115}}}, "ground_state": {"method": "r²SCAN+rVV10", "program": "dft", "energy_above_hull_meV_per_atom": 7, "magnetic_order": "none"}, "notes_on_the_results": {"notes": ["By Löwdin's projections, I1's p orbital along the axis of Vzz holds 1.69 electrons, and the two across it 1.91 each on average; I2's p orbital along the axis of Vzz holds 1.72 electrons, and the two across it 1.93 each on average; I3's p orbital along the axis of Vzz holds 1.77 electrons, and the two across it 1.85 each on average. These counts move charge from anions to cations, so they compare only between sites with like neighbours, and to about 0.03 electron. In our tests such counts followed large changes of a gradient, but not always those of about 10%."]}, "run_times": {"this_property": ["r²SCAN+rVV10 single point with electric field gradients (14 atoms, 72 k-points): 8 s on 16 vCPUs (AMD EPYC).", "r²SCAN+rVV10 single point (14 atoms, 72 k-points): 28 s on 16 vCPUs (Intel Xeon).", "Together these used 9.6 vCPU-minutes."]}}